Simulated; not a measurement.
{"formula": "CaBi2O6", "space_group": "P4_2/mnm", "property": "electronic permittivity and Born charges", "method": {"name": "HSE06 perturbation theory, with the ions held, on the structure from r²SCAN", "program": "dft", "known_error": "In our tests of HSE06 on 19 crystals without moments, the electronic permittivity was typically 2% from the measured one, and at worst 35% too low."}, "notes": ["The indices and the reflectance, at normal incidence, hold well below the gap and above the vibrations, and the polarisability is by Clausius and Mossotti's relation. A single permittivity is a mean over directions, and the single index and the reflectance follow from the mean electronic permittivity. The principal indices are listed lowest first, and the birefringence is their spread.", "Tensors have x along a and y in the plane of a and b, and a Born tensor is that of the atom at its site's listed position, with a row for each direction of the field. An element's sites are numbered in the structure's order.", "The structure's stability wasn't tested in HSE06.", "The remaining notes are on the crystal's structure and ground state.", "The ground state's two gaps alone don't show whether spin–orbit coupling has inverted the bands."], "caution": "Some of these results are doubtful; see the notes after them.", "structure": {"cell": {"a": 5.013, "c": 10.111}, "sites": [["Ca", "2a", 0, 0, 0], ["Bi", "4e", 0, 0, 0.3328], ["O", "4f", 0.3178, 0.3178, 0], ["O", "8j", 0.2979, 0.2979, 0.3214]], "relaxed_in": "r²SCAN", "starting_structure": "a guess, made by putting other elements into another crystal's structure, and relaxing or resizing it with learned potentials"}, "values": {"electronic_permittivity": 5.24, "refractive_index": 2.29, "principal_refractive_indices": [2.263, 2.263, 2.342], "birefringence": 0.079, "reflectance_below_the_gap": 0.154, "electronic_polarisability_Å3_per_formula_unit": 17.8, "electronic_permittivity_tensor": [[5.12, 0, 0], [0, 5.12, 0], [0, 0, 5.48]], "born_charges_e": [{"site": "Ca", "mean": 2.54, "tensor": [[2.44, 0.31, 0], [0.31, 2.44, 0], [0, 0, 2.74]]}, {"site": "Bi", "mean": 5.39, "tensor": [[5.29, 0.63, 0], [0.63, 5.29, 0], [0, 0, 5.6]]}, {"site": "O1", "mean": -2.11, "tensor": [[-1.68, -0.31, 0], [-0.31, -1.68, 0], [0, 0, -2.99]]}, {"site": "O2", "mean": -2.28, "tensor": [[-2.42, -1.15, 0.47], [-1.15, -2.42, 0.47], [0.26, 0.26, -1.99]]}]}, "ground_state": {"method": "r²SCAN", "program": "dft", "energy_above_hull_meV_per_atom": 55, "magnetic_order": "none"}, "notes_on_the_results": {"notes": ["Where the gap without exact exchange is narrow or closed, as it is here, HSE06's electronic permittivity can be far off. In our test on PbS, as HSE06 relaxed it, it was 24% too low.", "Spin–orbit coupling may invert the bands, and these values, which leave it out, could then be far off.", "The remaining notes are on the crystal's structure and ground state.", "Another structure of this formula, one built by analogy with a form of SrBi₂O₆, in space group P-31m, lies 27 meV per atom below the crystal.", "In r²SCAN, a gap as narrow as this crystal's is often half the real one, or less."]}, "run_times": {"this_property": ["HSE06 single point (18 atoms, 36 k-points): 15 s on 16 vCPUs (AMD EPYC).", "HSE06 DFPT permittivity and Born charges with their ground state (18 atoms, 36 k-points, 600-point k-mesh for the field's response in a reduced basis, 18-point k-mesh for the exact exchange in that response): 26 min on 32 vCPUs (AMD EPYC).", "Together these used 14 vCPU-hours."]}}